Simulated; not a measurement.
{"film": "amorphous In–Nb oxide (In:Nb = 5:1)", "defect": "one added H", "series": "Added H atoms in amorphous In–Nb oxide (In:Nb = 5:1), from site to site", "method": "Plane-wave PAW DFT in our DFT code, at the one k-point (¼, ¼, ¼) and at the film's own fixed lattice. r²SCAN found the structures, with the middle of a smooth cutoff at 330 eV in the searches and then at 540 eV. HSE06, DD-PBE0 and HISS are single points at those structures, at 510 eV. DD-PBE0 has 1/ε∞ = 0.242 of exact exchange, by the film's calculated ε∞, and HISS is a double range-separated hybrid. An even number of electrons was relaxed without spin, and then tested for a lower magnetic state in r²SCAN, but in the hybrids' single points only at saddles with a narrow gap, and where Nb has about a fifth or more of r²SCAN's highest filled level. \"HSE06, relaxed\" is no single point, but has each structure converged again in HSE06. At each charge DFT relaxed starting structures about the site, and for a full shell that stayed there a learned potential proposed more. The lowest form at the site was taken, which needn't be the lowest in the cell. Where hops were searched, it then settled, step by step, into any lower minimum that it reaches with its electrons kept, either over less than 0.2 eV or, if that minimum is no hop away, by a way no higher than its lowest hop. Values are for the settled form unless they say otherwise. No search was made for single electrons on one or two Nb ions, which r²SCAN may not hold. H was searched throughout one sphere, of radius 3.5 Å about an O, so its forms lie at different places. At +1 it's a hydroxyl. At −1 it was searched as H⁻ on metal, and separately as a hydroxyl beside two electrons that metals trap within 4.2 Å of the H, and a level takes the lower of those in each method unless it says otherwise. That second search mostly began by drawing two metals together as the O between them made way, or by making room for a lone pair on any Sn, Sb or Ge. It had no learned potential, hops or settling, so how fast its form arises is unknown, and charge 0 wasn't started from it. A formation energy has the Fermi level at the conduction edge, counts O from ½O₂ and H from ½H₂ at rest, and has Kumagai and Oba's correction for a charge's images. A level (q/q′) is the Fermi level at which those charges tie. Levels are counted from the same method's conduction edge in the perfect cell, with its atoms at rest, so a negative one is in the gap and a positive one in the band. That edge is at Γ, from a 2×2×2 mesh. Electrons that spread over more than a quarter of the atoms are the band's, and give no value. Atoms' shares and charges, lengths and harmonic wavenumbers are r²SCAN's. A free energy adds the ideal gas and three modes for each atom that comes or goes, and no other change in the film's vibrations or edges. To see whether the glass itself had relaxed, each full shell's form was undone, with any missing O put back in the best of up to 25 holes. A form one hop away wasn't, and may include such a gain. It's the end of one of the lowest few hops, and others may end lower. A metal counts as bonded to O and to H within 2.65 and 2.45 Å for In and 2.65 and 2.35 Å for Nb. A bond to O is broken or made if it passes that by 0.15 Å on both sides. Coordinates are in Å from the O, the vacant site, the H or the middle of two H.", "film's_making": "The film is modelled by 6 cubic and periodic cells of 160 atoms, with no surface and no hydrogen of their own. They're fully oxidised (In at +3, Nb at +5), so no cation dopes them, and they have no carriers. A learned potential cooled each from a melt, at 30 K/ps from 1,900 to 700 K, at no pressure. Its cations began mixed at random, and cells so small can't show whether they would separate. r²SCAN relaxed the cells to zero pressure, though a cube keeps a shear stress, mostly of 1 to 2 GPa, and aged them: it put a vacancy (neutral, and +2) or a proton at each O, or a hydride beside each metal atom, relaxed, undid that and relaxed again, and kept forms that were over 0.04 eV lower with no O–O or metal–metal bond. A wider search can still find lower ones. A sputtered or ALD film isn't made so, and its structure may differ.", "known_errors": "A random sample of defects was repeated, across some tens of amorphous oxides of In or Sn with various other cations. At the same structures, 34 r²SCAN levels differed in VASP by 0.03 eV, and 70 formation energies by 0.05 (root mean squares; 2 and 4% of the gap). From each method's conduction edge, 136 levels lay on average 0.53 eV higher in r²SCAN than in the RPA with G₀W₀'s edge, and 0.38 higher in HSE06 (20 and 14% of G₀W₀'s gap). DD-PBE0's and HISS's differed from the RPA's by 2 and 4% of it (root mean squares), though their gaps are 19 and 23% wider. None of those was a one-electron level, or that of a hydroxyl's own search. At 16 sites in ten oxides with other cations than In, Ga and Zn, about 50% more starts were added to r²SCAN's search for a hydroxyl at −1. Fourteen kept their energy within 0.05 eV. One came out 0.09 eV higher, and one 0.74 lower, which lowers its level by about a third of r²SCAN's gap. The following tests are of the same methods in amorphous In–Ga–Zn oxides. At 34 sites r²SCAN's search was repeated with twice the effort and another seed. Of their 60 forms, 49 kept their energy within 0.05 eV. Seven came out lower, by up to 0.4 eV (about 30% of r²SCAN's gap), and four higher, by up to 0.75. Forms in five compositions were relaxed again in cells eight times as large, in r²SCAN at the lower cutoff and with no new search. Some bare vacancies then gave their electrons to the band, and fell by 0.4 to 1.5 eV (30% of r²SCAN's gap or more), so the small cell can hold forms that a film wouldn't. They were all three neutral ones whose filled level lay within 0.3 eV of the conduction edge, three of 13 from there to 0.7, and seven of nine at +1 within 0.6, but none of 13 deeper forms. With electrons kept at the defect, 39 levels moved by 0.05 eV (root mean square; 4% of that gap), and 81 formation energies by 0.06, but 20 others, in which more than five atoms move over 0.5 Å, by 0.18 (15%). Those tests were made before the hydroxyl was searched at −1. With about twice the starts its energy stayed within 0.05 eV at 17 of 24 sites, fell at six, by up to 0.3 eV (about 25% of r²SCAN's gap), and rose at one, by 0.4. A site then also starts from the whole cell's other minima, which lowered about one in eight, by a median of 0.3 eV and up to 1.2. Others may be missed by as much. In cells eight times as large, 20 forms with two electrons trapped beside one H were relaxed again too. Five of the nine whose filled level lay over r²SCAN's conduction edge or within 0.3 eV of it gave them to the band, but none of 11 deeper ones. With their electrons kept, their levels moved by 0.05 eV (root mean square; 3% of r²SCAN's gap). With the hydroxyl, 13 r²SCAN levels differed in VASP by 0.02 eV (2% of the gap), and 11 lay on average 0.57 eV over the RPA's, HSE06's 0.36 over, DD-PBE0's 0.04 under and HISS's 0.06 over (19, 12, 1 and 2% of G₀W₀'s gap). The correction for images puts its whole charge at the H, which by a model of two point charges lowers its level by about 0.02 eV.", "lab_check": "Nothing that this method gives for defects in this film has been checked against measurements. Against six measured amorphous oxides with Sn or Mg, HSE06's gaps were on average 31% too narrow, and HISS's and DD-PBE0's 12 and 15% off (root mean squares). What follows is of the same method in oxides of In, Ga and Zn alone. We found no measured thermodynamic level or formation energy of this defect in an amorphous film, so those and their trends with composition are unchecked. r²SCAN and HSE06 make H a shallow donor in crystalline ZnO, In₂O₃ and β-Ga₂O₃, as H or muonium is observed to be, while DD-PBE0 and HISS put its (+1/−1) level 0.3 eV under β-Ga₂O₃'s conduction edge. In dense amorphous InGaZnO₄ each method makes the lowest H⁺ stabler than the lowest H⁻ up to the conduction edge, in all eight cells, and in HSE06 no neutral atom was stable at any of 58 sites, as measured carriers and muons imply. A hydroxyl beside two trapped electrons, which was searched after that check, is stabler than the cell's lowest H⁺ at the edge in one of them in DD-PBE0 and HISS, and in none in r²SCAN or HSE06. With no bar set, H⁻'s filled level there (at the 50 or so sites where it stood out from the valence band) was on average 27% shallower in HSE06 than a measured state that grows with H but may be OH's, and 3 to 6% deeper in HISS and DD-PBE0. Five of hydrogen's harmonic wavenumbers in crystalline ZnO and In₂O₃ were 5.3% from measured ones in r²SCAN (root mean square, with the stretches' anharmonicity taken out), which just misses our bar of 5%. HSE06's gap of amorphous InGaZnO₄ is 21% under measured ones, and DD-PBE0's and HISS's are 8 to 9% over.", "cell": {"atoms": "In50 Nb10 O100", "side_Å": 12.96, "film's_density_g/cm³": 6.45}, "site": "cell 6, site 94, an O that was chosen at random, apart from its cell's others", "cell's_gap_eV": {"r²SCAN": 1.73, "HSE06": 2.69, "DD-PBE0": 3.32, "HISS": 3.58, "HSE06, relaxed": 2.77}, "calculated_static_permittivity_in_the_correction": 19.2, "charges": [{"charge": "+1", "starting_structures": "60, of which 12 went to another place or bonding", "hydrogen_is": "a hydroxyl", "hydrogen": [{"nearest_O_Å": 0.972, "next_O_Å": 2.23, "between_those_O_Å": 3.11, "nearest_O's_metals": "Nb at 2.18 Å (6 O), In at 2.22 Å (5 O), In at 2.51 Å (6 O)", "Bader_charge_e": 0.6}], "from_the_chosen_site_Å": 3.46, "film's_change": {"furthest_move": "Nb by 0.30 Å"}, "atoms_within_3.5_Å_xyz": "H 0.00 0.00 0.00; O 0.49 -0.77 -0.33; O -1.92 1.13 0.20; O 1.50 1.12 1.27; O 0.38 1.74 -1.87; In 2.34 -0.71 0.89; Nb -0.82 -2.30 -1.17; In 0.57 -0.13 -2.76; O -1.55 -0.76 -2.24; In -1.11 2.78 -0.93; O -2.20 -2.22 0.29; In 0.22 1.48 2.81; O 0.72 -2.30 -2.38; O -0.57 -1.62 3.00", "H's_wavenumbers_cm⁻¹": [3645, 953, 677], "formation_energy_eV": {"r²SCAN": -0.92, "HSE06": -0.8, "DD-PBE0": -0.5, "HISS": -0.52, "HSE06, relaxed": -0.74}, "of_which_the_images'_correction_in_r²SCAN_eV": 0.08}, {"charge": "0", "searched_without": "any start from the hydroxyl beside trapped electrons, which with one electron may be a form too, and the lowest", "starting_structures": "2, of which 2 gave electrons to the conduction band", "no_form": "r²SCAN found none here, and the hybrids weren't tried."}, {"charge": "−1", "searched_as": "H⁻ on metal", "starting_structures": "45, of which 8 went to another place or bonding and 10 gave electrons to the conduction band", "hydrogen_is": "H on metal", "hydrogen": [{"nearest_O_Å": 2.384, "its_metals": "In at 1.84 Å (5 O), In at 2.09 Å (5 O), In at 2.15 Å (5 O)", "Bader_charge_e": -0.46}], "from_the_chosen_site_Å": 3.36, "film's_change": {"furthest_move": "O by 1.34 Å", "move_over_0.5_Å": "2 O", "bonds_broken": "1 In–O", "bonds_made": "2 In–O"}, "atoms_within_3.5_Å_xyz": "H 0.00 0.00 0.00; In -0.66 -1.67 -0.39; In 1.90 -0.11 0.85; In 0.18 2.01 -0.74; O 1.88 0.83 -1.20; O -1.02 -1.38 1.76; O 0.97 1.84 1.41; O -1.70 1.66 -1.66; O -2.51 -0.93 -1.20; O 0.52 -1.93 -2.19; O 0.77 -3.17 0.43; O 1.65 -1.03 2.70; O 2.90 -1.61 -0.38; O -2.91 0.99 1.47; In 2.39 -0.93 -2.36", "H's_wavenumbers_cm⁻¹": [1548, 798, 702], "highest_filled_Kohn–Sham_level_with_over_8%_on_H,_where_near_or_over_the_valence_edge_eV": {"r²SCAN": -1.55, "HSE06": -2.41, "DD-PBE0": -3.04, "HISS": -3.21, "HSE06, relaxed": -2.45}, "formation_energy_eV": {"r²SCAN": 1.25, "HSE06": 1.24, "DD-PBE0": 0.94, "HISS": 1.01, "HSE06, relaxed": 1.21}, "of_which_the_images'_correction_in_r²SCAN_eV": 0.07, "a_lower_form_one_hop_away": {"hop": "from H on metal to a hydroxyl", "barrier_in_r²SCAN_eV": 1.17, "formation_energy_eV": {"r²SCAN": 0.6, "HSE06": 0.47, "DD-PBE0": 0.17, "HISS": 0.36}}, "to_add_for_a_free_energy_eV": {"for its H, against 0.05 bar of H₂": {"100 °C": 0.3}}}, {"charge": "−1", "searched_as": "a hydroxyl beside two trapped electrons", "starting_structures": "81, of which 38 gave electrons to the conduction band, 14 went to another place or bonding and 7 trapped their charge elsewhere in the film. The structure given was relaxed from a minimum of another search in this cell", "hydrogen_is": "a hydroxyl", "hydrogen": [{"nearest_O_Å": 0.971, "next_O_Å": 2.5, "between_those_O_Å": 3.45, "nearest_O's_metals": "In at 2.16 Å (5 O), In at 2.23 Å (6 O), Nb at 2.52 Å (6 O)", "Bader_charge_e": 0.58}], "trapped_electrons": {"of_the_highest_filled_level": "In with 4 O has 28% (and gains 0.87 e)"}, "from_the_chosen_site_Å": 3.4, "film's_change": {"furthest_move": "O by 1.51 Å", "move_over_0.5_Å": "5 O and 3 In", "bonds_broken": "7 In–O", "bonds_made": "10 In–O and 1 Nb–O"}, "atoms_within_3.5_Å_xyz": "H 0.00 0.00 0.00; O -0.04 -0.16 -0.96; O -0.07 -0.18 2.49; O 0.31 2.51 0.04; In -1.62 -1.58 -1.33; In 0.06 1.83 -1.96; O -1.74 -2.20 0.75; O 1.60 -2.34 -0.67; In 2.10 0.24 2.08; Nb 2.19 -0.87 -1.89; O -1.84 1.72 1.74; In -2.18 -0.56 2.13; O 1.68 0.70 -2.74; O -1.93 2.42 -1.15; O -3.20 -0.31 -1.04; O 3.41 -0.14 -0.57", "H's_wavenumbers_cm⁻¹": [3652, 877, 684], "trapped_electrons'_Kohn–Sham_level_eV": {"r²SCAN": 0.03, "HSE06": -0.33, "DD-PBE0": -0.93, "HISS": -0.63, "HSE06, relaxed": -0.67}, "formation_energy_eV": {"r²SCAN": 0.73, "HSE06": 0.61, "DD-PBE0": 0.32, "HISS": 0.59, "HSE06, relaxed": 0.6}, "of_which_the_images'_correction_in_r²SCAN_eV": 0.07, "relaxed_at_+1,_in_r²SCAN_at_the_lower_cutoff": {"over_the_form_given_at_+1_eV": 0.41, "film's_furthest_atom_from_its_first_place_Å": 1.23}}], "level_(+1/−1)_from_the_conduction_edge_eV": {"r²SCAN": 0.82, "HSE06": 0.7, "DD-PBE0": 0.41, "HISS": 0.56, "HSE06, relaxed": 0.67}, "that_level_with_each_form_at_−1_eV": {"searched as H⁻ on metal": {"r²SCAN": 1.08, "HSE06": 1.02, "DD-PBE0": 0.72, "HISS": 0.77, "HSE06, relaxed": 0.98}, "searched as a hydroxyl beside two trapped electrons": {"r²SCAN": 0.82, "HSE06": 0.7, "DD-PBE0": 0.41, "HISS": 0.56, "HSE06, relaxed": 0.67}}, "that_level_with_the_lower_forms_one_hop_away_eV": {"r²SCAN": 0.76, "HSE06": 0.63, "DD-PBE0": 0.34, "HISS": 0.44}, "stable_charge_at_the_conduction_edge,_before_any_hop": {"r²SCAN": "+1", "HSE06": "+1", "DD-PBE0": "+1", "HISS": "+1", "HSE06, relaxed": "+1"}, "those_methods_agree_on_it": true, "notes": ["In the second form at −1, in r²SCAN, the highest filled level lies over the conduction edge or within 0.3 eV of it, so in a larger cell the band may take its electrons.", "In the second form at −1, the film doesn't go back once the defect is undone, but in r²SCAN stays 0.38 eV over where it began."], "note_on_the_runs": "A run of rough relaxations has up to four, with the time of all and the steps of the longest.", "run_times": ["rough r²SCAN relaxations of a search, in our DFT code, 57 runs (160 to 161 atoms): 78 to 2,485 s each on 4 vCPUs (AMD EPYC, AMD EPYC 9755, Intel Xeon).", "relaxations with a learned potential, and not DFT, 2 runs (161 atoms): 7 to 9 s each on one shared H100.", "r²SCAN relaxation and single point, in our DFT code, 5 runs (160 to 161 atoms): 212 to 681 s each on 8 vCPUs (AMD EPYC, AMD EPYC 9755, Intel Xeon).", "single points in HSE06, DD-PBE0, HISS, with the search for lower states, in our DFT code, 4 runs (160 to 161 atoms): 43 to 57 s each on one H100.", "HSE06 relaxation and single point, in our DFT code, 4 runs (160 to 161 atoms): 24 to 29 s each on one H100.", "r²SCAN force constants by finite differences, in our DFT code, 3 runs (161 atoms): 290 to 650 s each on 8 vCPUs (AMD EPYC 9755).", "the molecule H₂ in each method, in our DFT code (2 atoms): 97 s on 8 vCPUs (AMD EPYC).", "single points in r²SCAN, HSE06, DD-PBE0, HISS, with the search for lower states, in our DFT code (160 atoms): 151 s on one H100.", "single points in HSE06, with the search for lower states, in our DFT code (160 atoms): 45 s on one H100."]}